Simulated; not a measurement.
{"formula": "SrCu2O3", "space_group": "Cmmm", "property": "vacancy", "of": {"defect": "Sr vacancy", "charge": 0}, "method": {"name": "r²SCAN supercell, relaxed in a fixed cell", "program": "dft", "known_error": "In 25 pure metals the vacancy's energy was 0.3 eV from the measured one on average and up to 1.1 eV off, and five vacancies other than O's in compounds with a gap were 0.2 to 1.1 eV too low; no alloy or metallic compound was checked, and of magnetic compounds only two oxides, whose O vacancies were 0.3 and 0.9 eV too high."}, "notes": ["Those differ slightly, which adds to the error of any difference between the runs, and can by itself fail a check.", "It is in an antiferromagnetic supercell of 96 atoms that repeats every 10.8 Å.", "In the compound the chemical potential of Sr is at most its element's, and wherever it is lower, the vacancy costs less by as much.", "Only the neutral defect was calculated, though in a crystal with a gap a charged one may cost less.", "The remaining notes are on the crystal's structure and ground state.", "The measured crystal that matches it was made under high pressure, and may be only metastable at normal pressure.", "r²SCAN can choose the wrong magnetic order, or give one to a crystal that really has none."], "caution": "Some of these results are doubtful; see the notes after them.", "values": {"formation_energy_with_its_atom_put_in_its_element_eV": 7.25, "the_same_with_no_atom_moved_eV": 8.39, "element_as": "fcc Sr (space group Fm-3m, ferromagnetic in r²SCAN, unlike the real metal; the moments lower that metal by about 8 meV per Sr atom)", "change_of_net_moment_muB": 0.0}, "structure": {"cell": {"a": 3.92, "b": 11.526, "c": 3.504}, "sites": [["Sr", "2a", 0, 0, 0], ["Cu", "4j", 0, 0.3347, 0.5], ["O", "2c", 0.5, 0, 0.5], ["O", "4j", 0, 0.1703, 0.5]], "relaxed_in": "r²SCAN", "starting_structure": "a measured one from the Crystallography Open Database"}, "ground_state": {"method": "r²SCAN", "program": "dft", "energy_above_hull_meV_per_atom": 8, "magnetic_order": "antiferromagnetic"}, "notes_on_the_results": {"notes": ["Relaxing moves the nearest atoms: 8 O by 0.16 Å outwards on average.", "The crystal's gap in r²SCAN is 1.02 eV, and the vacancy leaves 2.0 empty states in it, about 0.6 eV above the valence band, and 2.0 empty states about 0.2 eV above the valence band.", "Many real oxides, nitrides and halides trap a hole on one or two anions beside a cation's vacancy, and a functional without exact exchange tends to spread it. So such a vacancy's empty levels may lie much deeper in the gap, and nothing here shows that it is a shallow acceptor.", "A learned potential (PET-OMat) gave DFT its first guess, and found no other low minimum by pushing the atoms around this vacancy. Four further starting structures for DFT had a new bond between two of the vacancy's anions. One of those gave the lowest form, though those anions moved apart again. Also relaxed: the same site from a starting structure with bonded anions, 0.03 eV higher (its largest move is O's 0.19 Å); the same site from its first guess, 0.07 eV higher (its largest move is O's 0.18 Å).", "The remaining notes are on the crystal's structure and ground state.", "Without a U, the gap in r²SCAN of a compound with moments on an open d shell can be several times too narrow."]}, "run_times": {"this_property": ["The learned potential PET-OMat, relaxations of a supercell with a vacancy (95 atoms, 1 defect position): 45 s on 16 vCPUs (Intel Xeon).", "r²SCAN relaxation in a fixed cell, 5 runs (9 k-points, spin-polarised): from 2.1 min (95 atoms, 5 steps) to 7.2 min (95 atoms, 15 steps) on 16 vCPUs (AMD EPYC), summing to 23 min.", "r²SCAN single point, 12 runs (95 atoms, spin-polarised): from 93 s (9 k-points) to 3.3 min (12 k-points) on 16 vCPUs (AMD EPYC), summing to 27 min.", "r²SCAN single point, 2 runs (12 atoms, spin-polarised): 10 s (72 k-points) and 12 s (96 k-points) on 4 vCPUs (AMD EPYC).", "r²SCAN single point (95 atoms, 9 k-points, spin-polarised): 9.0 min on 16 vCPUs (AMD EPYC).", "r²SCAN relaxation in a fixed cell (95 atoms, 9 k-points, spin-polarised, 10 steps): 57 min on 16 vCPUs (AMD EPYC).", "Together these used 31 vCPU-hours.", "Its runs, timed or not, include those on the perfect crystal, but not any shared ones behind its element's energy."]}}